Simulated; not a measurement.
{"material": "amorphous Si₅₆Zr₂₄Al₂₀ oxynitride with 50% N", "nominal_atomic_percent": {"Al": 7.94, "N": 30.16, "O": 30.16, "Si": 22.22, "Zr": 9.52}, "how_its_cells_were_made": "The learned potential PET-MAD-S 1.6 cooled 6 melts of about 99 atoms (starting temperature 3900 to 4200 K) at 85 to 92 K/ps, with its pressure corrected to DFT's, to 45% of their starting temperature, and then to 300 K in a few ps. VASP, in r²SCAN+rVV10 without spin, then relaxed each glass's atoms and volume at 0 K. Springs kept the hot anions from pairing. So fast a quench leaves more disorder than a real glass has, and the composition may really crystallise or unmix.", "cells": 6, "density": {"method": "The volume that VASP's r²SCAN+rVV10 gave after the learned potential's quench.", "known_error": "It was 4% from the measured density (root mean square) in 45 oxide glasses and dense films.", "g_per_cm3": 3.66}, "thermal_conductivity": {"method": "Calculated by the harmonic theory of Allen and Feldman, in r²SCAN+rVV10 without spin, by our plane-wave PAW DFT code. That relaxed each cell's atoms again at its volume, to 0.003 eV/Å, and found its force constants by perturbation theory, at 500 eV and Γ. They were interpolated to 4×4×4 wavevectors, with the long-ranged forces of the Born charges. A mode's diffusivity sums its couplings to the others by the heat flux, and we gave that sum's delta function a Gaussian's standard deviation of 1.5 to 1.6 meV, which is four spacings of the lower half of the modes. The modes have Bose–Einstein statistics, and the structure is frozen at every temperature. Anharmonicity, the long free paths of sound waves, any electrons' heat and a film's interfaces are left out.", "known_error": "It usually reads low, and it failed its check on films. For about 55 bulk oxide glasses at room temperature, it gave a median 0.8 of the measured value, and 0.65 to 1.1 for eight in ten. About a quarter of those were measured as diffusivities, which we multiplied by our own heat capacities. For 19 oxide and nitride films the median was 0.8 too, but that range was 0.5 to 1.6, and it predicted the changes between one laboratory's films no better than assuming none. In–Zn and In–Ga–Zn oxides read 0.45 to 0.75, and no oxide of Hf or Zr could be checked. Other temperatures are nearly unchecked, and the cold values can be much lower still, as Si₃N₄'s was at 100 K.", "numerical_tests": "In tests on three to fourteen oxide cells each, other k-points, a higher cutoff or HSE06 moved the value at 300 K by under 2%. Twice the atoms moved Al₂O₃'s by 2%, and SiO₂'s by −1 ± 8%. VASP's force constants, with our own sum, agreed within 3% in two cells.", "at_300_k_w_per_m_k": 1.01, "its_standard_error_over_the_cells": 0.01, "by_cell_at_300_k_w_per_m_k": {"1": 1.06, "2": 0.997, "3": 0.97, "4": 0.985, "5": 1.03, "6": 1.02}, "thermal_diffusivity_at_300_k_mm2_per_s": 0.465, "by_temperature_w_per_m_k": {"100 K": 0.422, "150 K": 0.637, "200 K": 0.798, "250 K": 0.919, "300 K": 1.01, "400 K": 1.13, "500 K": 1.21, "600 K": 1.25}}, "minimum_thermal_conductivity": {"method": "Cahill and Pohl's formula, for comparison, with the speeds of sound from Voigt's averages of VASP's r²SCAN+rVV10 elastic constants. For those a learned potential proposed how the ions follow a strain.", "known_error": "For about 75 oxides and nitrides, the value at 300 K was a median 1.0 times the measured one, and 0.7 to 1.6 for eight in ten. Such cells' Young's moduli average about a fifth under the measured ones, so the speeds are probably a tenth low.", "longitudinal_and_transverse_speeds_km_per_s": [7.54, 4.18], "at_300_k_w_per_m_k": 1.3, "at_high_temperature_w_per_m_k": 1.7}, "thermodynamics": {"method": "Our harmonic sums over the same r²SCAN+rVV10 modes of our DFT code, at constant volume.", "known_error": "They weren't checked against measurements. They leave out anharmonicity, expansion, the glass transition and the configurational entropy.", "heat_capacity_j_per_g_k": {"100 K": 0.186, "150 K": 0.314, "200 K": 0.425, "250 K": 0.518, "300 K": 0.594, "400 K": 0.703, "500 K": 0.773, "600 K": 0.819}, "vibrational_entropy_at_300_k_j_per_k_and_mole_of_atoms": 13.5, "zero_point_energy_mev_per_atom": 96.1}, "vibrations": {"method": "Our sums over the same harmonic r²SCAN+rVV10 modes and Allen–Feldman diffusivities of our DFT code, with the cells pooled. A participation ratio is 1 where all atoms share a mode's energy equally.", "known_error": "They weren't checked against measurements. In four cells of various glasses, VASP's wavenumbers agreed within about 5 cm⁻¹ (root mean square). So small a cell describes the lowest band poorly, and overstates a localised mode's participation ratio.", "columns": ["per cent of the modes", "their mean diffusivity in mm²/s", "per cent of the conductivity at 300 K", "their mean participation ratio at Γ", "per cent of the infrared intensity at Γ, by the Born charges of every cell"], "by_wavenumber_per_cm": {"0 to 100": [3.2, 1.007, 11.1, 0.18, 0.4], "100 to 200": [11.9, 0.605, 23.8, 0.32, 2.0], "200 to 300": [13.3, 0.528, 21.5, 0.43, 3.9], "300 to 400": [13.5, 0.457, 17.0, 0.46, 6.7], "400 to 500": [12.0, 0.382, 11.0, 0.43, 10.0], "500 to 600": [9.7, 0.322, 6.3, 0.37, 10.4], "600 to 700": [7.8, 0.276, 3.6, 0.3, 11.5], "700 to 800": [7.5, 0.237, 2.3, 0.25, 14.1], "800 to 900": [6.6, 0.199, 1.3, 0.19, 15.2], "900 to 1000": [7.1, 0.223, 1.2, 0.16, 13.7], "1000 to 1100": [5.0, 0.226, 0.7, 0.14, 9.0], "1100 to 1200": [2.0, 0.156, 0.1, 0.06, 3.1], "1200 to 1300": [0.2, 0.013, 0.0, 0.03, 0.1]}}, "dielectric_response": {"method": "Perturbation theory in r²SCAN+rVV10 by our DFT code, on a shifted 2×2×2 mesh, with the ions' part from the harmonic modes at Γ. One soft mode can dominate that part in a cell, so these are medians over every cell.", "known_error": "These weren't themselves checked against measurements. In 356 oxide cells both constants were a median 2% above those of a method in VASP, whose static constant erred by about 25% against measured oxides. That one was 1.6 to 1.8 times too high for five of nine films with much La or Zr, and only 0.4 to 0.6 of the four highest measured constants, those of Nb₂O₅, SrTa₂O₆, LaLuO₃ and a bismuth borate.", "electronic_dielectric_constant": 4.04, "static_dielectric_constant": 11.9, "mean_born_charges_e": {"Al": 2.89, "N": -2.52, "O": -2.13, "Si": 3.33, "Zr": 4.56}}, "run_times": ["r²SCAN+rVV10 relaxation, perturbation theory with a field and Allen–Feldman sums in our DFT code, 6 runs (96 to 101 atoms): 281 to 434 s each on 16 vCPUs (AMD EPYC)."]}